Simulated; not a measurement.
{"formula": "VOF2", "space_group": "Cc", "property": "band gap", "method": {"name": "HSE06, without phonons or spin–orbit coupling", "program": "dft", "known_error": "In our tests on seven magnetic oxides of Ti or V, HSE06's gap was 0.9 to 2.2 eV wider than the measured one."}, "notes": ["Whether the gap is direct is judged in the zone of the magnetic cell, which is twice as large as the crystal's primitive cell and folds its bands.", "Excitations within a partly filled d shell can absorb light far below this gap.", "The remaining notes are on the crystal's structure and ground state.", "r²SCAN+U can choose the wrong magnetic order, or give one to a crystal that really has none.", "A U can give moments to a compound with one d electron that really has none, as it does the metal SrVO₃, and VO₂, whose ions really pair."], "structure": {"cell": {"a": 8.864, "b": 5.154, "c": 5.286, "beta": 123.59}, "sites": [["V", "4a", 0, 0.2402, 0], ["O", "4a", 0.2131, 0.1778, 0.2161], ["F", "4a", 0.0024, 0.4365, 0.6895], ["F", "4a", 0.4233, 0.4419, 0.732]], "relaxed_in": "r²SCAN+U (U = 1 eV on V)", "starting_structure": "a calculated one from the Materials Project"}, "values": {"band_gap_eV": 3.67, "gap_type": "indirect", "least_direct_gap_eV": 3.73, "sizes_of_the_largest_moments_within_atomic_spheres_μB": {"V": 0.74, "O": 0.12}}, "ground_state": {"method": "r²SCAN+U", "program": "dft", "energy_above_hull_meV_per_atom": 30, "band_gap_eV": 1.94, "magnetic_order": "antiferromagnetic"}, "notes_on_the_results": {"notes": ["The remaining notes are on the crystal's structure and ground state.", "The crystal lies 30 meV per atom above another structure of this formula, one from our own calculations in space group Cc too but with its atoms arranged differently."]}, "run_times": {"this_property": ["HSE06 single point with band energies (16 atoms, 32 k-points, bands at 3 k-points, spin-polarised): 52 s on 16 vCPUs (AMD EPYC)."]}}